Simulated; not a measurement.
{"material": "amorphous Al₅₀Mg₄₀Si₁₀ oxide", "nominal_atomic_percent": {"Al": 21.28, "Mg": 17.02, "O": 57.45, "Si": 4.26}, "how_its_cells_were_made": "The learned potential PET-MAD-S 1.6 cooled 6 melts of about 99 atoms (starting temperature 2900 to 3800 K) at 64 to 83 K/ps, with its pressure corrected to DFT's, to 45% of their starting temperature, and then to 300 K in a few ps. VASP, in r²SCAN+rVV10 without spin, then relaxed each glass's atoms and volume at 0 K. Springs kept the hot anions from pairing. So fast a quench leaves more disorder than a real glass has, and the composition may really crystallise or unmix.", "cell": "Number 3 of 6. One cell's values scatter about the glass's.", "atoms_in_the_cell": {"Al": 22, "Mg": 17, "O": 58, "Si": 4}, "structure": {"method": "A learned potential's quench, last relaxed in r²SCAN+rVV10 by our DFT code.", "cubic_cell_side_angstrom": 10.446, "positions_angstrom": {"Al": [[7.22, 1.27, 6.76], [4.81, 0.59, 4.92], [1.53, 5.27, 9.99], [6.11, 5.34, 4.86], [6.5, 3.85, 1.2], [0.45, 2.55, 9.11], [1.33, 9.21, 3.01], [5.59, 0.86, 2.17], [2.08, 3.56, 1.75], [3.02, 0.85, 1.04], [6.26, 5.82, 7.93], [9.27, 5.24, 8.76], [3.16, 4.56, 4.56], [7.57, 3.19, 9.33], [9.82, 8.3, 9.83], [7.79, 9.06, 1.74], [5.99, 7.05, 2.26], [2.67, 6.71, 2.12], [0.73, 3.92, 6.67], [2.72, 1.45, 7.29], [9.72, 4.27, 1.24], [7.15, 2.6, 3.9]], "Mg": [[2.16, 8.99, 6.05], [3.89, 3.41, 9.69], [2.41, 1.38, 3.94], [8.71, 5.11, 5.6], [0.68, 5.22, 4.11], [6.87, 8.83, 4.41], [5.07, 3.27, 6.93], [9.62, 7.15, 2.58], [3.25, 5.92, 7.3], [4.68, 8.75, 0.37], [0.53, 7.08, 7.71], [4.93, 8.73, 7.41], [3.98, 7.84, 4.52], [7.35, 6.83, 10.26], [5.68, 1.2, 9.2], [7.78, 8.74, 7.72], [10.2, 1.25, 2.27]], "O": [[9.2, 7.12, 8.67], [4.2, 7.55, 1.9], [9.0, 7.84, 0.84], [9.76, 6.59, 4.76], [7.49, 5.13, 9.04], [6.97, 5.71, 6.34], [10.24, 5.33, 10.3], [6.73, 10.14, 2.8], [4.75, 4.92, 8.04], [2.55, 9.18, 4.22], [0.44, 2.97, 1.5], [3.53, 7.61, 6.45], [8.29, 8.65, 5.77], [8.18, 3.66, 0.73], [6.3, 5.58, 1.36], [6.3, 7.52, 8.37], [6.29, 1.63, 5.21], [0.57, 1.17, 4.46], [10.13, 8.92, 3.74], [2.68, 6.08, 3.78], [2.33, 0.39, 9.99], [1.18, 2.38, 7.43], [5.21, 9.38, 5.32], [5.57, 6.75, 4.02], [1.0, 8.61, 9.25], [2.39, 5.25, 1.12], [8.77, 1.97, 3.63], [4.06, 2.07, 8.23], [3.31, 2.57, 1.06], [6.45, 8.26, 0.81], [2.12, 4.72, 5.99], [10.05, 5.28, 2.57], [8.88, 1.35, 6.21], [4.74, 4.3, 5.2], [2.31, 10.2, 7.53], [10.12, 3.56, 5.27], [7.59, 1.39, 9.8], [3.44, 1.43, 5.7], [8.79, 9.6, 9.21], [10.29, 1.17, 9.9], [6.43, 10.37, 7.62], [2.31, 3.45, 3.51], [1.32, 7.79, 1.98], [7.65, 7.73, 2.97], [5.82, 3.19, 10.16], [1.96, 6.19, 8.64], [10.14, 5.26, 7.2], [3.75, 8.79, 9.13], [9.36, 3.4, 8.77], [6.23, 2.53, 2.39], [1.81, 3.59, 9.58], [0.4, 8.37, 6.31], [6.8, 2.7, 7.7], [4.76, 0.31, 0.69], [8.89, 0.02, 1.25], [7.38, 4.28, 4.27], [4.25, 0.88, 3.28], [1.69, 0.35, 2.19]], "Si": [[9.73, 1.94, 4.97], [8.87, 0.5, 10.12], [2.31, 9.55, 9.05], [9.73, 8.18, 5.17]]}}, "density": {"method": "The volume that VASP's r²SCAN+rVV10 gave after the learned potential's quench.", "known_error": "It was 4% from the measured density (root mean square) in 45 oxide glasses and dense films.", "g_per_cm3": 2.98}, "thermal_conductivity": {"method": "Calculated by the harmonic theory of Allen and Feldman, in r²SCAN+rVV10 without spin, by our plane-wave PAW DFT code. That relaxed the cell's atoms again at its volume, to 0.003 eV/Å, and found its force constants by perturbation theory, at 500 eV and Γ. They were interpolated to 4×4×4 wavevectors, with the long-ranged forces of the Born charges. A mode's diffusivity sums its couplings to the others by the heat flux, and we gave that sum's delta function a Gaussian's standard deviation of 1.4 meV, which is four spacings of the lower half of the modes. The modes have Bose–Einstein statistics, and the structure is frozen at every temperature. Anharmonicity, the long free paths of sound waves, any electrons' heat and a film's interfaces are left out.", "known_error": "It usually reads low, and it failed its check on films. For about 55 bulk oxide glasses at room temperature, it gave a median 0.8 of the measured value, and 0.65 to 1.1 for eight in ten. About a quarter of those were measured as diffusivities, which we multiplied by our own heat capacities. For 19 oxide and nitride films the median was 0.8 too, but that range was 0.5 to 1.6, and it predicted the changes between one laboratory's films no better than assuming none. In–Zn and In–Ga–Zn oxides read 0.45 to 0.75, and no oxide of Hf or Zr could be checked. Other temperatures are nearly unchecked, and the cold values can be much lower still, as Si₃N₄'s was at 100 K.", "at_300_k_w_per_m_k": 1.38, "along_x_y_and_z_at_300_k_w_per_m_k": [1.47, 1.34, 1.32], "by_temperature_w_per_m_k": {"100 K": 0.585, "150 K": 0.894, "200 K": 1.11, "250 K": 1.27, "300 K": 1.38, "400 K": 1.51, "500 K": 1.59, "600 K": 1.64}}, "dielectric_response": {"method": "Perturbation theory in r²SCAN+rVV10 by our DFT code, on a shifted 2×2×2 mesh, with the ions' part from the harmonic modes at Γ. One soft mode can dominate that part in a cell.", "known_error": "These weren't themselves checked against measurements. In 356 oxide cells both constants were a median 2% above those of a method in VASP, whose static constant erred by about 25% against measured oxides. That one was 1.6 to 1.8 times too high for five of nine films with much La or Zr, and only 0.4 to 0.6 of the four highest measured constants, those of Nb₂O₅, SrTa₂O₆, LaLuO₃ and a bismuth borate.", "electronic_dielectric_constant": 2.74, "static_dielectric_constant": 8.44, "mean_born_charges_e": {"Al": 2.63, "Mg": 2.02, "O": -1.8, "Si": 3.05}}, "run_times": ["r²SCAN+rVV10 relaxation, perturbation theory with a field and Allen–Feldman sums in our DFT code (101 atoms): 402 s on 16 vCPUs (AMD EPYC)."]}